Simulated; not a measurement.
{"material": "amorphous SiO₂/largely crystalline HfO₂ with an oxide layer of 50% Ce and 50% Sn", "family": "dipole layers between amorphous silica and largely crystalline hafnia", "design": {"dopant": "Sn", "codopant": "Ce", "share": 50}, "added_cations_1e14_per_cm2": {"Ce": 3.63, "Sn": 3.63}, "method": "Learned potentials made this structure. NEP89 quenched the two films, and PET-MAD relaxed them, and then, with every mass set to 25 u, melted the middle of the stack at 5000 K, held it at 3200 K for 4.5 ps, cooled it to 1400 K in 9 ps and then to 100 K, and relaxed it. r²SCAN at 500 eV (PAW, Γ point, dipole correction) then relaxed it for up to 12 steps, towards 0.12 eV/Å. Atoms tagged 0 stayed where the potentials put them, and those tagged 2 moved as one body. The undoped stacks' and crystalline oxides' values were calculated beforehand in the DFT code, with the same PAW files. A threshold shift is the vacuum step of a blank, which is the same stack with a layer of HfO₂, less this stack's.", "check_against_measurements": "This method missed its check: for six elements, differences between mean shifts were 0.32 V off, where 0.25 was allowed and predicting no change gives 0.44. That supports a large change's direction, and not its size. The other quantities are unchecked. No measured shift was compared for Ce. No measured shift was compared for Sn.", "limits": "There is no silicon channel, gate metal or fixed charge, and the layer was put at the interface by hand. The potentials have no explicit long-range electrostatics. PET-MAD's energies favour large dipoles more than r²SCAN's do, so it probably exaggerates differences between layers. The slab's free faces can set its gap. The melt's height is fixed by an assumed volume for each oxide, which the added thickness mostly repeats.", "note": "This is one small glass. Its step scatters from glass to glass by 0.6 to 1.2 V, depending on the layer, so only the mean of many is a prediction. A state's shares are as the DFT code divides it among the atoms, and another division would give other shares.", "zero_of_the_shifts": "The blank only adds HfO₂ to HfO₂, which should shift nothing, yet its vacuum step lies 0.26 ± 0.05 V from that of the stack with no layer, for an unknown cause. So the zero of these shifts is unsure by about that much, and those from the blank were mostly more negative than the measured ones.", "threshold_shift_of_all_cells_V": {"mean": -0.331, "standard_error": 0.055, "cells": 119, "mean_from_the_stack_with_no_layer": -0.073}, "r2SCAN": {"vacuum_step_hafnia_less_silica_eV": -1.484, "slab_gap_eV": 1.207, "highest_filled_state_shares": {"O": 0.51, "Si": 0.03, "Hf": 0.0, "Ce": 0.01, "Sn": 0.45}, "lowest_empty_state_shares": {"O": 0.03, "Si": 0.0, "Hf": 0.0, "Ce": 0.96, "Sn": 0.0}, "threshold_shift_V": 0.339, "largest_force_left_eV_per_angstrom": 0.69, "dopants": {"Ce": {"effective_coordination_number": 4.26, "oxygen_bond_angstrom": 2.176, "share_of_its_oxygens_on_Si": 0.27, "share_of_its_oxygens_on_Hf": 0.6}, "Sn": {"effective_coordination_number": 4.6, "oxygen_bond_angstrom": 2.039, "share_of_its_oxygens_on_Si": 0.31, "share_of_its_oxygens_on_Hf": 0.62}}, "Si_O_Si_bridges": 41, "oxygens_on_one_Si": 14, "O_O_bonds": 1}, "structure_from_the_learned_potentials": {"cell_angstrom": [10.5, 10.5, 29.0], "elements": "O O O O O O O O O Si O O Si Si O Si Si Si O O O O O O O Si O O O O O Si O O O O O O O O O O Si Si Si O Si O O O Si O O O Si Si O O Si Si Si O Si O Si Si O O Si O Si Si O Hf O O Hf Hf Hf O O Hf Hf O O O O Hf O O O O Hf Hf Hf Hf Hf O O O O Hf Hf O O O Hf O Hf O O O Hf Hf O O Hf O O Hf O Hf O O O Hf Hf O O O O O O Hf O O O O O O O O O O Ce O O O Sn Sn O O Ce O O O O Sn O O O O Ce O Ce Sn O O", "tags": "011011101101010001010010001001110010000111001101111111010001000001001111211122121221111211221111112221122222122211212222221212211111221222121111111111111111111111111111", "positions_angstrom": [[2.528, 2.356, 7.565], [8.743, 4.79, 14.463], [0.071, 0.359, 10.079], [9.384, 2.866, 5.292], [2.705, 2.066, 15.217], [7.107, 3.444, 12.432], [0.087, 2.753, 13.982], [5.701, 1.542, 7.95], [4.893, 1.91, 10.526], [1.642, 7.474, 9.766], [9.777, 0.232, 5.562], [9.197, 7.669, 12.15], [1.121, 2.605, 8.339], [1.411, 1.03, 10.606], [4.651, 5.591, 5.023], [5.046, 5.304, 8.177], [5.757, 1.38, 6.338], [9.796, 9.564, 9.576], [10.267, 6.33, 7.378], [1.539, 9.135, 14.251], [6.161, 8.542, 7.68], [0.676, 4.146, 8.183], [4.932, 9.232, 9.703], [8.3, 8.687, 6.011], [2.06, 7.514, 8.163], [2.782, 2.344, 5.947], [4.208, 10.303, 11.914], [6.246, 7.569, 5.237], [6.214, 5.723, 7.145], [9.275, 2.07, 11.799], [0.23, 8.288, 9.842], [7.85, 8.368, 11.428], [2.756, 3.814, 5.259], [6.211, 10.37, 5.863], [7.373, 2.427, 9.916], [10.495, 1.789, 7.498], [9.468, 9.701, 8.017], [2.093, 6.323, 5.854], [4.251, 1.66, 5.724], [2.644, 0.21, 9.985], [1.385, 2.475, 9.913], [6.969, 7.598, 10.258], [6.706, 8.83, 6.183], [8.045, 3.649, 5.879], [3.639, 9.574, 10.568], [4.802, 1.764, 13.376], [3.29, 5.213, 5.841], [5.339, 0.019, 18.253], [1.314, 1.248, 12.219], [4.879, 6.635, 9.084], [5.199, 1.136, 11.949], [5.46, 3.997, 9.02], [1.867, 0.032, 18.443], [9.211, 5.277, 9.608], [1.117, 7.121, 6.892], [7.686, 2.25, 11.517], [1.428, 1.684, 5.298], [7.371, 4.934, 5.051], [9.78, 4.975, 8.144], [9.51, 3.45, 15.04], [6.162, 5.963, 5.54], [6.855, 2.518, 5.902], [9.676, 9.382, 6.446], [8.59, 4.231, 7.319], [10.389, 1.69, 5.866], [5.805, 7.975, 9.169], [3.717, 4.89, 7.371], [0.492, 8.458, 6.201], [6.8, 0.283, 17.425], [3.146, 9.528, 16.343], [5.851, 2.457, 9.309], [10.319, 1.523, 12.921], [3.463, 9.048, 23.977], [3.457, 9.408, 18.461], [10.038, 1.886, 18.265], [6.435, 0.145, 15.827], [1.714, 2.648, 23.547], [1.715, 7.897, 23.545], [10.095, 8.658, 13.77], [6.966, 6.608, 23.914], [3.386, 2.574, 20.232], [3.463, 5.233, 22.447], [5.214, 7.896, 23.546], [9.821, 0.117, 13.489], [10.478, 5.461, 20.268], [5.186, 5.351, 18.494], [0.142, 7.204, 15.187], [10.468, 10.483, 22.446], [7.204, 7.861, 19.813], [3.629, 0.09, 20.291], [10.462, 3.798, 23.971], [5.213, 9.363, 22.158], [1.563, 1.453, 19.722], [8.756, 1.97, 19.844], [5.195, 1.454, 19.838], [0.126, 3.862, 18.441], [6.683, 3.877, 18.527], [8.655, 3.958, 18.917], [10.465, 6.609, 23.913], [3.466, 1.358, 23.92], [1.715, 4.112, 22.155], [3.394, 4.054, 18.875], [4.987, 6.097, 16.479], [8.716, 9.367, 22.154], [1.716, 1.386, 21.965], [8.718, 6.638, 21.959], [8.714, 2.646, 23.54], [10.465, 9.05, 23.971], [1.927, 7.93, 15.974], [6.961, 3.797, 23.966], [5.211, 1.384, 21.959], [6.965, 1.357, 23.91], [5.239, 6.938, 19.764], [1.638, 6.85, 19.716], [5.214, 6.635, 21.962], [1.901, 2.832, 18.199], [5.212, 2.647, 23.54], [8.714, 4.115, 22.152], [8.72, 1.387, 21.958], [10.464, 5.232, 22.445], [1.717, 6.634, 21.962], [6.964, 10.48, 22.444], [3.681, 4.393, 16.819], [3.464, 3.8, 23.973], [1.845, 7.92, 17.977], [6.963, 5.232, 22.445], [3.464, 10.482, 22.451], [10.043, 7.933, 19.786], [7.977, 9.703, 17.774], [6.899, 8.776, 12.64], [1.693, 5.32, 18.42], [7.236, 0.202, 20.325], [1.717, 9.361, 22.153], [8.716, 7.899, 23.542], [3.427, 5.517, 20.338], [3.464, 6.607, 23.917], [10.465, 1.358, 23.917], [5.212, 4.113, 22.151], [6.392, 7.182, 15.45], [6.965, 9.048, 23.97], [3.454, 7.98, 19.986], [10.47, 4.017, 16.248], [6.792, 2.741, 20.255], [7.298, 1.75, 17.959], [2.429, 3.999, 15.354], [8.482, 9.555, 10.502], [10.13, 0.194, 20.289], [6.919, 5.397, 20.257], [8.638, 9.365, 19.625], [10.205, 5.383, 11.367], [4.843, 7.675, 17.827], [4.974, 2.8, 18.333], [6.416, 3.354, 14.511], [1.406, 6.045, 10.409], [4.813, 4.526, 14.563], [6.734, 4.752, 16.535], [8.27, 2.432, 15.192], [8.69, 6.351, 19.848], [8.944, 6.322, 17.841], [6.816, 0.914, 11.953], [4.684, 9.2, 14.209], [3.177, 6.522, 15.522], [3.322, 0.11, 14.438], [2.734, 8.253, 10.712], [8.538, 6.402, 15.904], [6.596, 9.02, 14.617], [0.102, 2.868, 20.346], [8.537, 8.614, 14.968]]}, "structure_after_r2SCAN": {"cell_angstrom": [10.5, 10.5, 29.0], "elements": "O O O O O O O O O Si O O Si Si O Si Si Si O O O O O O O Si O O O O O Si O O O O O O O O O O Si Si Si O Si O O O Si O O O Si Si O O Si Si Si O Si O Si Si O O Si O Si Si O Hf O O Hf Hf Hf O O Hf Hf O O O O Hf O O O O Hf Hf Hf Hf Hf O O O O Hf Hf O O O Hf O Hf O O O Hf Hf O O Hf O O Hf O Hf O O O Hf Hf O O O O O O Hf O O O O O O O O O O Ce O O O Sn Sn O O Ce O O O O Sn O O O O Ce O Ce Sn O O", "tags": "011011101101010001010010001001110010000111001101111111010001000001001111211122121221111211221111112221122222122211212222221212211111221222121111111111111111111111111111", "positions_angstrom": [[2.528, 2.356, 7.565], [8.559, 4.388, 14.474], [0.061, 0.303, 10.028], [9.384, 2.866, 5.292], [2.39, 1.237, 15.118], [7.144, 3.488, 12.269], [-0.006, 2.45, 13.899], [5.701, 1.542, 7.95], [4.8, 1.924, 10.503], [1.634, 7.437, 9.758], [9.777, 0.232, 5.562], [9.094, 7.42, 12.047], [1.121, 2.605, 8.339], [1.4, 0.957, 10.546], [4.651, 5.591, 5.023], [5.046, 5.304, 8.177], [5.757, 1.38, 6.338], [9.778, 9.502, 9.564], [10.267, 6.33, 7.378], [1.296, 8.527, 14.176], [6.161, 8.542, 7.68], [0.676, 4.146, 8.183], [4.951, 9.196, 9.75], [8.3, 8.687, 6.011], [2.06, 7.514, 8.163], [2.782, 2.344, 5.947], [4.136, 10.275, 11.94], [6.246, 7.569, 5.237], [6.214, 5.723, 7.145], [9.156, 1.785, 11.778], [0.208, 8.226, 9.851], [7.808, 8.216, 11.318], [2.756, 3.814, 5.259], [6.211, 10.37, 5.863], [7.312, 2.247, 9.9], [10.495, 1.789, 7.498], [9.468, 9.701, 8.017], [2.093, 6.323, 5.854], [4.251, 1.66, 5.724], [2.663, 0.171, 9.941], [1.37, 2.434, 9.921], [6.98, 7.485, 10.123], [6.706, 8.83, 6.183], [8.045, 3.649, 5.879], [3.628, 9.529, 10.564], [4.427, 1.915, 13.297], [3.29, 5.213, 5.841], [4.949, -0.777, 18.146], [1.257, 1.064, 12.169], [4.814, 6.634, 9.067], [4.983, 1.197, 11.955], [5.488, 4.002, 9.029], [1.606, -0.601, 18.107], [9.22, 5.248, 9.622], [1.117, 7.121, 6.892], [7.608, 2.146, 11.49], [1.428, 1.684, 5.298], [7.371, 4.934, 5.051], [9.78, 4.975, 8.144], [9.327, 3.001, 14.942], [6.162, 5.963, 5.54], [6.855, 2.518, 5.902], [9.676, 9.382, 6.446], [8.59, 4.231, 7.319], [10.389, 1.69, 5.866], [5.775, 7.944, 9.129], [3.717, 4.89, 7.371], [0.492, 8.458, 6.201], [6.396, -0.58, 17.31], [2.977, 8.709, 16.201], [5.804, 2.441, 9.295], [10.236, 1.214, 12.842], [2.993, 8.183, 23.833], [3.092, 8.6, 18.316], [9.806, 1.176, 18.557], [5.988, -0.621, 15.72], [1.244, 1.783, 23.403], [1.244, 7.032, 23.401], [9.83, 8.324, 13.735], [6.496, 5.742, 23.77], [3.031, 1.812, 20.031], [2.993, 4.368, 22.302], [4.744, 7.031, 23.402], [9.796, -0.213, 13.411], [10.044, 4.548, 20.15], [4.769, 4.58, 18.269], [-0.247, 6.733, 15.124], [9.997, 9.618, 22.302], [6.81, 6.99, 19.678], [3.13, -0.697, 20.14], [9.992, 2.933, 23.826], [4.742, 8.498, 22.013], [1.368, 0.616, 19.552], [8.076, 1.083, 19.783], [4.737, 0.669, 19.695], [-0.279, 3.355, 18.26], [6.28, 3.132, 18.326], [8.222, 3.038, 18.804], [9.995, 5.744, 23.769], [2.995, 0.493, 23.775], [1.244, 3.247, 22.011], [2.992, 3.299, 18.595], [4.623, 5.398, 16.293], [8.246, 8.502, 22.009], [1.246, 0.52, 21.821], [8.247, 5.773, 21.815], [8.244, 1.781, 23.396], [9.995, 8.185, 23.827], [1.607, 7.255, 15.86], [6.491, 2.931, 23.822], [4.74, 0.519, 21.815], [6.495, 0.492, 23.766], [4.744, 6.067, 19.649], [1.2, 6.144, 19.608], [4.744, 5.77, 21.818], [1.413, 2.182, 18.174], [4.742, 1.782, 23.396], [8.243, 3.25, 22.008], [8.249, 0.522, 21.813], [9.993, 4.367, 22.301], [1.246, 5.769, 21.818], [6.494, 9.615, 22.3], [3.3, 3.6, 16.5], [2.994, 2.934, 23.829], [1.432, 7.261, 17.86], [6.493, 4.367, 22.301], [2.994, 9.616, 22.307], [9.645, 7.056, 19.682], [7.549, 8.792, 17.646], [6.844, 8.644, 12.519], [1.316, 4.682, 18.283], [6.741, -0.648, 20.183], [1.247, 8.496, 22.009], [8.245, 7.034, 23.398], [3.073, 4.673, 20.165], [2.994, 5.742, 23.773], [9.994, 0.492, 23.773], [4.741, 3.248, 22.007], [6.134, 6.572, 15.384], [6.494, 8.183, 23.826], [3.002, 7.187, 19.888], [10.152, 3.371, 16.252], [6.283, 1.942, 20.13], [7.004, 0.847, 17.862], [2.691, 3.226, 14.605], [8.473, 9.466, 10.513], [9.616, -0.71, 20.14], [6.469, 4.545, 20.077], [8.194, 8.484, 19.535], [10.27, 5.251, 11.328], [4.43, 6.922, 17.752], [4.617, 2.008, 18.133], [6.383, 3.112, 14.254], [1.419, 6.003, 10.402], [4.633, 4.341, 14.395], [6.406, 4.056, 16.417], [8.109, 1.94, 14.923], [8.258, 5.486, 19.744], [8.808, 5.333, 17.794], [6.601, 0.992, 12.152], [4.397, 8.412, 13.856], [2.795, 5.825, 15.407], [3.119, -0.601, 14.379], [2.711, 8.225, 10.721], [8.299, 6.021, 15.911], [6.27, 8.366, 14.423], [-0.4, 1.819, 19.88], [8.215, 8.15, 14.879]]}, "run_times": ["melt and quench of 2 cells with the learned potential PET-MAD, 64 runs (168 atoms): 2,200 to 5,643 s each on 4 vCPUs (AMD EPYC, Intel Xeon).", "r²SCAN relaxation, 127 runs (168 atoms): 482 to 7,716 s each on 16 vCPUs (AMD EPYC, Intel Xeon).", "HSE06 single point, 4 runs (168 atoms): 494 to 1,278 s each on 16 vCPUs (AMD EPYC, Intel Xeon)."]}